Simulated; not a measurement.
{"material": "Immm CsS(010) on R-3c IrF₃(0001)", "family": "junctions of semiconductors and insulators", "design": {"substrate": "IrF3", "film": "CsS", "fit": 1}, "method": "One abrupt interface between two stoichiometric slabs in vacuum, at 0 K, with the film strained to the substrate. Indices are on the axes of each space group's standard setting. Each crystal was relaxed beforehand in r²SCAN+rVV10 in VASP. The learned potential PET-MAD ranked its faces and endings, and with D3 chose the arrangement, and but for magnetic metals and some other magnets set the film's thinning and inner displacements and each slab's far face, which DFT holds as they are. r²SCAN+rVV10 in our DFT code (PAW, 480 eV, dipole correction) relaxed up to 6 Å on each side of the interface, and the same atoms of each slab alone, for up to three pairs of endings. The values are those of the pair with the highest work of separation less the cost of its two cuts, which is the potential's less what the bare slabs gain in DFT. Band edges are those of the unstrained bulk crystals in HSE06, plus any spin–orbit shift from r²SCAN in VASP, lined up by the atoms' potentials in each slab's middle, and followed to the interface along any field there.", "check_against_measurements": {"summary": "The valence offsets were compared with published measurements on 103 pairs, whatever face was measured, and the conduction offsets on 40, many of them derived from measured gaps. They were 0.91 and 0.93 eV off (root mean square). Half of the valence offsets were within 0.38 eV, but 19 missed by over 1 eV, and the worst by 3.9 eV. Sorted afterwards, those with a face that is said to be made neutral by a partly filled plane, or with a warning of a field, did no better than predicting no change, and those with a gap of over 6 eV were about 1.2 eV off. The work and the dipole are unchecked. About a fifth of the library was added after this comparison: most of its magnets, ordered alloys and semimetals, every crystal of over 24 atoms, and those with Pr, Nd or a noble gas.", "properties": {"valence offset": {"bar": "missed, with a mean error in a change of 0.92 eV, against a bar of 0.35 and 1.76 for predicting no change", "least_change_taken_as_resolved": "0.95 eV"}, "conduction offset": {"bar": "missed, with a mean error in a change of 0.70 eV, against a bar of 0.35 and 1.42 for predicting no change", "least_change_taken_as_resolved": "0.95 eV"}}}, "known_limit": "Our DFT code often warns that a k-mesh, which is shifted off Γ, lacks the crystal's symmetry. For 107 bulk crystals with that warning, the HSE06 gaps were within 0.1 eV of VASP's. Its effect on the slabs is untested.", "warnings": ["Nothing tests how far the two crystals would react in time, or whether this interface could be grown. Other faces, endings or oxygen contents can give very different values."], "caution": "Some of these results are doubtful; see the notes after them.", "substrate": {"formula": "IrF3", "space_group": "R-3c", "lattice_lengths_A": [4.888, 4.888, 13.604], "face": "(0001)", "cells_in_the_ending": 2, "outer_planes_before_relaxing": "Ir, F₆ at 1.1 Å, Ir₂ at 2.3 Å", "on_the_relaxed_bare_face": "each element's outermost atom lies at a depth of 0.0 Å for F and 1.0 Å for Ir", "hse06_gap_eV": 3.23, "r2scan_rvv10_gap_without_spin_orbit_coupling_eV": 1.74, "spin_orbit_coupling_included": true, "bare_ionisation_energy_eV": 8.09, "bare_electron_affinity_eV": 4.86}, "film": {"formula": "CsS", "space_group": "Immm", "lattice_lengths_A": [5.132, 7.331, 8.886], "face": "(010)", "cells_in_the_ending": 1, "outer_planes_before_relaxing": "S, Cs₂ at 1.1 Å, S at 2.1 Å", "on_the_relaxed_bare_face": "each element's outermost atom lies at a depth of 0.0 Å for S and 1.0 Å for Cs", "note": "The lattice lengths are the unstrained crystal's, and the bare levels the strained film's.", "hse06_gap_eV": 2.7, "r2scan_rvv10_gap_without_spin_orbit_coupling_eV": 1.91, "spin_orbit_coupling_included": true, "bare_ionisation_energy_eV": 4.13, "bare_electron_affinity_eV": 1.42}, "fit": "1 cell of CsS(010) on 2 of IrF₃(0001), with [100] along [1-210], in 41.4 Å² and 84 atoms; the film is strained by −4.7% and −4.8% in the plane and +4.6% along its normal", "values": {"valence_offset_eV": 0.69, "conduction_offset_eV": 0.16, "work_of_separation_J_per_m2": 1.38, "shortest_distance_across_A": 2.04, "interface_dipole_eV": -3.27, "alignment": "staggered (type II), with the lower conduction edge in IrF₃ and the higher valence edge in CsS"}, "standard_errors": {}, "definitions": {"valence_offset_eV": "The film's valence edge less the substrate's.", "conduction_offset_eV": "The film's conduction edge less the substrate's.", "work_of_separation_J_per_m2": "The energy to part the interface into two relaxed slabs, with the film still strained.", "shortest_distance_across_A": "The shortest distance between an atom of the substrate and one of the film.", "interface_dipole_eV": "How far joining raises the film's levels against the substrate's, from where a common vacuum level puts them."}, "search": ["the learned potential PET-MAD, with D3's dispersion, relaxed 32 placings of 2 pairs of endings, and has a work of separation of 1.32 J/m² for this one", "IrF₃(0001) is made neutral by a partly filled outer plane, and ends, before relaxing and in 2 cells of its face, in Ir, F₆ at 1.1 Å, Ir₂ at 2.3 Å", "CsS ends, before relaxing and in one cell of its face, in S, Cs₂ at 1.1 Å, S at 2.1 Å"], "other_endings": [], "bonding": "shortest distance across 2.04 Å (S–Ir, the film's atom first); contacts within 1.17 times their covalent radii and 0.7 Å of both atoms' shortest: S–Ir 2.4 per nm² at 2.04 Å, Cs–F 16.9 per nm² at 2.63–3.26 Å", "structure": {"cell_A": [[4.888, 0.0, 0.0], [0.0, 8.467, 0.0], [0.0, 0.0, 50.4]], "symbols": "Ir F F F F F F Ir Ir F F F F F F Ir Ir F F F F F F Ir Ir F F F F F F Ir Ir F F F F F F Ir Ir F F F F F F Ir Ir F F F F F F Ir Ir F F F F F F Ir S Cs Cs S S Cs Cs S S Cs Cs S S Cs Cs S S Cs Cs S", "substrate_atoms": 64, "positions_from_the_learned_potential_A": [[4.75, 4.93, 7.77], [0.98, 1.35, 8.14], [1.52, 3.82, 7.9], [3.89, 3.09, 7.53], [3.04, 5.85, 7.61], [3.09, 8.4, 7.95], [0.72, 6.73, 7.95], [0.24, 2.78, 9.08], [2.38, 7.05, 9.06], [4.16, 4.16, 10.38], [4.11, 1.48, 10.21], [1.69, 2.68, 10.42], [1.69, 8.41, 10.35], [1.61, 5.57, 10.26], [4.06, 7.1, 10.18], [2.47, 4.21, 11.46], [4.89, 0.01, 11.42], [3.23, 8.42, 12.59], [3.31, 2.82, 12.59], [0.79, 1.45, 12.59], [0.79, 4.19, 12.59], [0.87, 7.06, 12.59], [3.23, 5.69, 12.59], [2.44, 1.41, 13.72], [4.89, 5.64, 13.72], [1.65, 2.87, 14.86], [1.58, 0.0, 14.86], [4.1, 1.37, 14.86], [4.1, 7.1, 14.86], [4.02, 4.23, 14.86], [1.65, 5.6, 14.86], [4.89, 2.82, 15.99], [2.44, 7.06, 15.99], [0.79, 7.01, 17.12], [0.87, 1.41, 17.12], [3.23, 0.04, 17.12], [3.23, 2.78, 17.12], [3.31, 5.64, 17.12], [0.79, 4.28, 17.12], [4.89, 0.0, 18.26], [2.44, 4.23, 18.26], [4.09, 1.43, 19.42], [4.03, 7.08, 19.43], [1.63, 8.41, 19.42], [1.66, 5.68, 19.41], [1.61, 2.8, 19.4], [4.1, 4.22, 19.4], [2.43, 1.39, 20.57], [0.01, 5.66, 20.56], [3.25, 5.64, 21.69], [3.21, 8.46, 21.78], [0.79, 7.04, 21.77], [0.77, 1.37, 21.67], [0.88, 4.26, 21.67], [3.22, 2.85, 21.67], [2.45, 7.0, 22.96], [4.88, 2.84, 22.8], [1.68, 8.16, 24.32], [1.82, 5.51, 24.11], [4.02, 7.05, 24.06], [4.16, 4.19, 24.03], [4.04, 1.52, 23.92], [1.61, 2.84, 23.93], [2.59, 4.03, 25.5], [1.75, 4.01, 42.87], [4.2, 1.94, 41.9], [4.2, 6.07, 41.9], [1.75, 4.0, 40.75], [4.19, 8.23, 39.13], [1.75, 6.11, 38.03], [1.74, 1.9, 38.04], [4.19, 8.24, 37.02], [1.74, 4.0, 35.28], [4.19, 1.89, 34.23], [4.18, 6.11, 34.24], [1.74, 4.01, 33.18], [4.19, 8.23, 31.45], [1.76, 6.1, 30.36], [1.74, 1.91, 30.39], [4.18, 8.24, 29.36], [4.24, 4.03, 28.84], [0.46, 1.38, 26.24], [0.18, 6.28, 26.36], [2.73, 3.7, 27.49]], "relaxed_positions_A": [[4.75, 4.93, 7.77], [0.98, 1.35, 8.14], [1.52, 3.82, 7.9], [3.89, 3.09, 7.53], [3.04, 5.85, 7.61], [3.09, 8.4, 7.95], [0.72, 6.73, 7.95], [0.24, 2.78, 9.08], [2.38, 7.05, 9.06], [4.16, 4.16, 10.38], [4.11, 1.48, 10.21], [1.69, 2.68, 10.42], [1.69, 8.41, 10.35], [1.61, 5.57, 10.26], [4.06, 7.1, 10.18], [2.47, 4.21, 11.46], [4.89, 0.01, 11.42], [3.23, 8.42, 12.59], [3.31, 2.82, 12.59], [0.79, 1.45, 12.59], [0.79, 4.19, 12.59], [0.87, 7.06, 12.59], [3.23, 5.69, 12.59], [2.44, 1.41, 13.72], [4.89, 5.64, 13.72], [1.65, 2.87, 14.86], [1.58, 0.0, 14.86], [4.1, 1.37, 14.86], [4.1, 7.1, 14.86], [4.02, 4.23, 14.86], [1.65, 5.6, 14.86], [4.89, 2.82, 15.99], [2.44, 7.06, 15.99], [0.79, 7.01, 17.12], [0.87, 1.41, 17.12], [3.23, 0.04, 17.12], [3.23, 2.78, 17.12], [3.31, 5.64, 17.12], [0.79, 4.28, 17.12], [4.89, 0.0, 18.26], [2.44, 4.23, 18.26], [4.08, 1.43, 19.42], [4.01, 7.08, 19.41], [1.64, 8.41, 19.41], [1.66, 5.69, 19.38], [1.59, 2.8, 19.37], [4.11, 4.21, 19.37], [2.42, 1.4, 20.55], [0.01, 5.66, 20.52], [3.23, 5.64, 21.62], [3.21, 8.47, 21.77], [0.8, 7.08, 21.69], [0.74, 1.4, 21.64], [0.88, 4.24, 21.61], [3.21, 2.88, 21.65], [2.43, 7.0, 22.89], [4.87, 2.86, 22.77], [1.64, 8.15, 24.26], [1.73, 5.45, 23.94], [3.98, 7.02, 24.03], [4.18, 4.25, 23.97], [4.0, 1.57, 23.91], [1.65, 2.83, 23.88], [2.48, 4.08, 25.36], [1.76, 3.88, 42.74], [4.21, 1.81, 41.77], [4.21, 5.94, 41.77], [1.76, 3.87, 40.62], [4.19, 8.1, 39.01], [1.75, 5.98, 37.91], [1.75, 1.77, 37.92], [4.19, 8.11, 36.89], [1.75, 3.87, 35.16], [4.2, 1.76, 34.11], [4.19, 5.98, 34.11], [1.75, 3.88, 33.06], [4.19, 8.1, 31.33], [1.76, 5.95, 30.27], [1.77, 1.79, 30.29], [4.19, 8.11, 29.23], [4.29, 3.81, 28.67], [0.48, 1.42, 26.19], [0.24, 6.33, 26.29], [2.74, 3.93, 27.38]], "largest_force_eV_per_A": 0.076}, "notes_on_the_results": {"warnings": ["Alone, the slab of IrF₃ has states deep in its gap, as a face that isn't fully reconstructed does. Its bare levels, the dipole and the work may therefore be far from a real surface's, and so may the line-up where the crystals hardly bond.", "The slab of CsS carries a field, by which its levels are put 0.12 eV higher at the interface than in its middle. The values are less sure for that.", "The joined cell has next to no gap in r²SCAN, so the offsets depend on how the states there are filled.", "The joined cell has rearranged, moving an atom of S in CsS by 2.8 Å, and another search could end elsewhere.", "Alone, the slab of IrF₃ has rearranged, moving an atom of F by 1.7 Å. Its bare levels are that slab's, and the work is measured against it.", "The calculated cell of CsS differs in shape from its measured one by over 5%, so the fit and the strains may not be the real crystal's."]}, "run_times": ["structure search with the learned potential PET-MAD and D3 (84 atoms): 446 s on 16 vCPUs (AMD EPYC).", "r²SCAN+rVV10 potentials and edges of a bulk crystal in our DFT code, 2 runs (4 to 8 atoms): 5 s each on 16 vCPUs (AMD EPYC).", "HSE06 band edges of a bulk crystal in our DFT code, 2 runs (4 to 8 atoms): 7 to 9 s each on 16 vCPUs (AMD EPYC).", "r²SCAN+rVV10 relaxation of a slab in our DFT code, 3 runs (20 to 84 atoms): 26 to 471 s each on 16 vCPUs (Intel Xeon).", "r²SCAN+rVV10 single point of a slab in our DFT code, 3 runs (20 to 84 atoms): 16 to 104 s each on 16 vCPUs (AMD EPYC, Intel Xeon)."]}